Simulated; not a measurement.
{"material": "amorphous Ga₉₄In₆ oxide", "family": "amorphous oxide semiconductors", "design": {"base": "Ga", "second": "In", "second_percent": 6, "third": null, "third_percent": 0, "fourth": null, "fourth_percent": 0}, "nominal_atomic_percent": {"Ga": 37.6, "In": 2.4, "O": 60.0}, "method": "One cell of this glass, which learned potentials quenched from the melt and DFT then relaxed. One cell's values scatter about the glass's. Springs kept the hot anions from pairing. So fast a quench leaves more disorder than a real glass has, and the composition may really crystallise or unmix. VASP then calculated the cells in r²SCAN+rVV10 at one k-point, without spin. A cell counts as relaxed if no force is over 0.15 eV/Å. A learned potential proposes how the ions follow a strain or a field, and directions in which it slides are pinned. That can leave one cell's modulus a fifth too high. The moduli are Voigt's averages, an upper bound. Neighbours are counted within 1.32 times the cation's usual distance to its three nearest anions, and their means are over the cations. The mean bond length averages each kind of bond's median. The formation energy is from the elements' crystals and molecules, whose runs had their own cutoff and k-meshes, with no correction. The electrons' responses are plain r²SCAN's. The spectrum is of independent electrons on a finer mesh, with the empty bands raised by HSE06's shift. Tauc's line is fitted where α is 30,000 to 200,000 per cm, and no gap is given where it ends well below the cells' lowest transitions. The index is at 633 nm, from ε∞ in a finite field, with that spectrum's dispersion.", "check_against_measurements": {"summary": "Against measurements on dense films and bulk glasses of oxides and oxynitrides, this method's mean error, and its root-mean-square error in a change, were: density 1% low and 5% (45 cases); Young's modulus 18% low and 21% (29 cases); index 1% high and 3% (34 cases); dielectric constant κ 3% low and 37% (76 cases); Tauc gap 13% low and 23% (31 cases, and 1 with no value). Over amorphous materials of all sorts, they were 1% high and 2% for 50 bond lengths, and 1% high and 13% for 53 coordination numbers. No formation energy or thermal conductivity was compared.", "properties": {"density": {"bar": "met", "least_change_taken_as_resolved": "12%"}, "Young's modulus": {"bar": "missed, with an error in a change of 21% (23% among films), against a bar of 11% and 64% for predicting no change", "least_change_taken_as_resolved": "26%"}, "refractive index": {"bar": "missed, with an error in a change of 4.1% among films, against a bar of 3.5% and 19% for predicting no change", "least_change_taken_as_resolved": "7%"}, "dielectric constant κ": {"bar": "missed, with an error in a change of 37% (45% among films), against a bar of 15% and 90% for predicting no change", "least_change_taken_as_resolved": "57%"}, "mean bond length": {"bar": "missed, with an error in a change of 2.7% among films, against a bar of 2% and 22% for predicting no change", "least_change_taken_as_resolved": "4%"}, "mean coordination number": {"bar": "missed, with an error in a change of 13% (15% among films), against a bar of 10% and 69% for predicting no change", "least_change_taken_as_resolved": "17%"}}}, "atoms_in_the_cell": {"Ga": 38, "In": 2, "O": 60}, "density_g_per_cm3": 5.109, "youngs_modulus_gpa": 108.59, "mean_coordination": 4.55, "mean_bond_length_angstrom": 1.895, "formation_energy_ev_per_atom": -1.979, "static_dielectric_constant": 10.151, "refractive_index": 1.87, "bulk_modulus_gpa": 88.034, "shear_modulus_gpa": 41.945, "electronic_dielectric_constant": 3.389, "hse06_gap_between_levels_at_gamma_ev": 3.446, "failures": [], "structure_from_the_learned_potential": {"cubic_cell_side_angstrom": 10.816, "positions_angstrom": {"Ga": [[8.973, 0.591, 4.08], [4.31, 7.528, 2.355], [3.851, 0.361, 10.331], [9.593, 2.057, 8.485], [0.263, 7.898, 8.7], [3.835, 1.041, 5.828], [5.874, 8.914, 8.716], [8.541, 9.861, 9.51], [7.649, 9.018, 6.312], [4.388, 8.77, 5.231], [10.327, 8.163, 0.875], [10.52, 10.061, 6.837], [1.235, 4.706, 9.089], [2.243, 9.029, 0.397], [4.094, 10.722, 2.726], [1.004, 9.997, 3.415], [4.003, 6.227, 10.381], [6.851, 1.721, 1.758], [3.25, 3.533, 0.77], [0.255, 3.366, 1.11], [4.825, 5.627, 5.113], [6.31, 0.96, 8.042], [9.878, 3.41, 4.467], [8.006, 5.889, 5.138], [6.674, 5.94, 7.956], [9.411, 5.265, 9.836], [9.012, 5.594, 2.161], [9.615, 8.322, 4.029], [2.805, 9.933, 7.839], [3.78, 6.786, 7.538], [1.157, 2.453, 6.651], [9.688, 0.686, 0.764], [1.507, 1.966, 3.48], [6.787, 3.297, 9.527], [3.582, 2.617, 8.531], [6.706, 9.413, 3.114], [5.852, 5.05, 2.448], [4.438, 2.835, 3.632]], "In": [[6.776, 3.027, 6.042], [7.078, 7.28, 0.295]], "O": [[6.639, 2.125, 0.019], [10.788, 6.042, 8.676], [5.141, 10.811, 9.101], [2.293, 2.117, 5.226], [4.558, 1.09, 4.101], [5.596, 6.833, 9.628], [2.817, 6.021, 8.946], [2.442, 10.151, 9.667], [7.741, 2.31, 8.034], [2.314, 0.36, 3.055], [5.35, 3.007, 8.383], [3.72, 10.179, 1.009], [6.876, 7.724, 7.498], [8.602, 1.337, 2.16], [9.403, 9.695, 0.446], [6.988, 9.111, 10.189], [4.141, 8.529, 8.048], [8.508, 9.691, 3.322], [0.965, 9.086, 1.812], [3.394, 7.504, 0.76], [10.801, 0.742, 3.905], [6.007, 0.11, 2.283], [4.844, 3.758, 5.153], [9.636, 9.013, 8.249], [6.114, 8.001, 2.072], [3.914, 8.95, 3.442], [9.748, 4.589, 0.825], [3.378, 10.054, 5.996], [5.962, 3.182, 2.618], [2.094, 3.541, 7.935], [0.319, 3.347, 3.047], [8.995, 10.295, 5.793], [7.574, 4.969, 9.35], [7.292, 5.551, 1.478], [3.028, 1.114, 7.587], [10.289, 3.605, 9.233], [0.42, 1.6, 0.852], [3.712, 7.083, 5.648], [5.667, 1.292, 6.363], [9.075, 4.997, 3.911], [0.366, 8.913, 4.717], [6.446, 5.827, 4.21], [4.257, 5.831, 3.114], [3.003, 2.942, 2.488], [1.646, 4.258, 0.128], [3.482, 2.164, 10.349], [8.369, 2.266, 4.744], [8.644, 7.572, 5.393], [9.702, 7.289, 2.46], [7.236, 10.163, 7.847], [1.193, 8.999, 7.438], [0.016, 1.086, 7.409], [0.882, 7.97, 10.408], [10.669, 3.558, 6.06], [4.578, 4.782, 0.567], [9.08, 0.836, 9.778], [7.635, 4.882, 6.607], [6.219, 9.127, 4.972], [9.103, 6.985, 10.646], [5.071, 5.556, 7.11]]}}, "structure_relaxed_by_dft": {"cubic_cell_side_angstrom": 10.766, "positions_angstrom": {"Ga": [[8.92, 0.596, 4.055], [4.253, 7.462, 2.363], [3.81, 0.382, 10.284], [9.597, 2.033, 8.366], [0.251, 7.852, 8.647], [3.834, 1.045, 5.788], [5.833, 8.876, 8.693], [8.52, 9.828, 9.437], [7.608, 8.996, 6.299], [4.341, 8.725, 5.225], [10.28, 8.109, 0.883], [10.509, 9.948, 6.681], [1.215, 4.681, 9.033], [2.217, 8.997, 0.403], [4.099, 10.654, 2.703], [1.023, 9.963, 3.438], [3.967, 6.208, 10.328], [6.835, 1.698, 1.734], [3.248, 3.548, 0.768], [0.267, 3.354, 1.106], [4.765, 5.595, 5.098], [6.284, 0.97, 8.032], [9.836, 3.388, 4.479], [7.958, 5.876, 5.143], [6.604, 5.918, 7.936], [9.372, 5.237, 9.786], [8.975, 5.546, 2.173], [9.579, 8.279, 4.024], [2.768, 9.904, 7.808], [3.683, 6.767, 7.487], [1.205, 2.393, 6.623], [9.687, 0.685, 0.744], [1.502, 1.971, 3.428], [6.797, 3.28, 9.485], [3.583, 2.646, 8.473], [6.68, 9.34, 3.103], [5.821, 5.024, 2.447], [4.422, 2.81, 3.621]], "In": [[6.752, 3.014, 6.015], [7.045, 7.248, 0.297]], "O": [[6.598, 2.053, 10.746], [10.708, 6.005, 8.602], [5.07, 10.751, 9.03], [2.323, 2.141, 5.16], [4.594, 1.062, 4.073], [5.56, 6.82, 9.579], [2.758, 6.005, 8.917], [2.372, 10.147, 9.629], [7.732, 2.308, 7.978], [2.327, 0.363, 3.024], [5.355, 3.024, 8.333], [3.725, 10.102, 0.987], [6.824, 7.696, 7.463], [8.597, 1.347, 2.143], [9.38, 9.649, 0.431], [6.966, 9.08, 10.159], [4.102, 8.5, 7.996], [8.489, 9.629, 3.27], [0.962, 9.019, 1.853], [3.341, 7.455, 0.769], [10.763, 0.758, 3.914], [6.006, 0.08, 2.241], [4.835, 3.726, 5.144], [9.582, 8.955, 8.149], [6.062, 7.926, 2.072], [3.863, 8.896, 3.434], [9.676, 4.535, 0.819], [3.317, 10.026, 5.952], [5.945, 3.155, 2.591], [2.108, 3.569, 7.856], [0.317, 3.374, 3.046], [8.905, 10.295, 5.747], [7.538, 4.967, 9.33], [7.262, 5.525, 1.481], [2.975, 1.149, 7.537], [10.271, 3.565, 9.198], [0.494, 1.576, 0.904], [3.617, 7.045, 5.602], [5.647, 1.274, 6.343], [9.033, 4.976, 3.93], [0.34, 8.945, 4.808], [6.396, 5.839, 4.204], [4.193, 5.759, 3.117], [2.991, 2.932, 2.469], [1.641, 4.274, 0.132], [3.471, 2.187, 10.292], [8.298, 2.273, 4.703], [8.623, 7.551, 5.405], [9.7, 7.228, 2.482], [7.215, 10.132, 7.834], [1.222, 8.89, 7.392], [0.068, 1.004, 7.331], [0.879, 7.919, 10.359], [10.586, 3.47, 6.107], [4.595, 4.78, 0.566], [9.093, 0.85, 9.71], [7.581, 4.865, 6.609], [6.177, 9.077, 4.956], [9.068, 6.955, 10.606], [4.995, 5.542, 7.084]]}}, "run_times": ["melt and quench on the learned potential PET-MAD-S 1.6 (with VASP's single points, to correct its pressure), 6 runs (100 atoms): 2,442 to 5,435 s each on 16 vCPUs (AMD EPYC, Intel Xeon).", "r²SCAN+rVV10 relaxation in VASP, 6 runs (100 atoms): 618 to 6,853 s each on 16 vCPUs (AMD EPYC).", "r²SCAN response to a field in VASP, 4 runs (100 atoms): 1,347 to 3,016 s each on 16 vCPUs (AMD EPYC, Intel Xeon).", "r²SCAN+rVV10 force constants in VASP, 4 runs (100 atoms): 1,386 to 2,170 s each on 16 vCPUs (AMD EPYC).", "r²SCAN+rVV10 elastic constants in VASP, 6 runs (100 atoms): 1,715 to 3,719 s each on 16 vCPUs (AMD EPYC, Intel Xeon).", "HSE06 levels in VASP, 4 runs (100 atoms): 387 to 572 s each on 16 vCPUs (AMD EPYC).", "r²SCAN optical spectrum in VASP, 4 runs (100 atoms): 1,150 to 2,207 s each on 16 vCPUs (AMD EPYC, Intel Xeon)."]}